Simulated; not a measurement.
{"formula": "Be2InO2(PO4)", "space_group": "C2/c", "property": "effective masses", "method": {"name": "r²SCAN without spin–orbit coupling or phonons, as the bare bands' conductivity masses, averaged over each edge's carriers at 300 K", "program": "The DFT code and BoltzTraP2 26.3.1", "known_error": "In our tests against HSE06 with spin–orbit coupling, r²SCAN's mean masses were 8% off for the electrons of 12 semiconductors and 13% off for the holes of nine, which were mostly too light."}, "notes": ["A carrier's mass is the harmonic mean over directions.", "The distance to the next band is the least at one k-point, among the states within 0.1 eV of the edge.", "Values are capped at 50 mₑ. A heavier mass is only rough, and the interpolation's noise can make it far too light.", "Coordinates of k are in the reciprocal axes of the conventional cell.", "The remaining notes are on the crystal's structure and ground state.", "The gap in r²SCAN is typically 20 to 30% too narrow, by our tests."], "values": {"electron_mass_mₑ": 0.63, "electron_masses_by_direction_mₑ": {"at 12° from c": 0.54, "along b": 0.63, "at 12° from the normal to the bc plane": 0.76}, "electron_density_of_states_mass_mₑ": 0.62, "effective_density_of_conduction_states_at_300_K_per_cm3": 1.2e+19, "conduction_bottom_at": "Γ", "distance_to_the_next_conduction_band_eV": 1.66, "hole_mass_mₑ": 2.5, "hole_masses_by_direction_mₑ": {"along c": 0.86, "normal to the bc plane": 33, "along b": "over 50"}, "hole_density_of_states_mass_mₑ": 10, "effective_density_of_valence_states_at_300_K_per_cm3": 8.1e+20, "valence_top_at": "zone-boundary point k = (0.5, 0.5, 0)", "distance_to_the_next_valence_band_eV": 0.0}, "structure": {"cell": {"a": 9.49, "b": 10.426, "c": 4.966, "beta": 114.64}, "sites": [["Be", "8f", 0.2259, 0.0786, 0.3629], ["In", "4e", 0, 0.8934, 0.25], ["P", "4e", 0, 0.299, 0.25], ["O", "8f", 0.1015, 0.3738, 0.522], ["O", "8f", 0.1064, 0.2099, 0.1581], ["O", "8f", 0.1635, 0.0289, 0.5988]], "relaxed_in": "r²SCAN", "starting_structure": "a calculated one from the Alexandria database"}, "ground_state": {"method": "r²SCAN", "program": "dft", "energy_above_hull_meV_per_atom": 81, "magnetic_order": "none"}, "notes_on_the_results": {"notes": ["Holes, whose edge lies at the zone-boundary point k = (0.5, 0.5, 0): 0.86 mₑ along c, 32.7 normal to the bc plane and 70 along b, with a harmonic mean of 2.50. Their density-of-states mass, with all bands and valleys, is 10.1 mₑ. At the edge's own wavevector, the next band lies 0.19 eV lower. Among the states within 0.1 eV of the edge, that vertical distance falls to zero."]}, "run_times": {"this_property": ["r²SCAN single point with band energies, 5 runs (20 atoms, 45 k-points): from 10 s (bands at 72 k-points) to 26 s (bands at 320 k-points) on 16 vCPUs (Intel Xeon), summing to 73 s.", "BoltzTraP2, band interpolation and Boltzmann transport (20 atoms, 5 bands, 580 irreducible k-points): 5 s on 4 vCPUs (AMD EPYC).", "Together these used 20 vCPU-minutes."]}}